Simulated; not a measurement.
{"formula": "RbMg2Zn2P3", "space_group": "R-3m", "property": "effective masses", "method": {"name": "r²SCAN without spin–orbit coupling or phonons, as the bare bands' conductivity masses, averaged over each edge's carriers at 300 K", "program": "The DFT code and BoltzTraP2 26.3.1", "known_error": "In our tests against HSE06 with spin–orbit coupling, r²SCAN's mean masses were 8% off for the electrons of 12 semiconductors and 13% off for the holes of nine, which were mostly too light."}, "notes": ["A carrier's mass is the harmonic mean over directions.", "The distance to the next band is the least at one k-point, among the states within 0.1 eV of the edge.", "Spin–orbit coupling splits a degenerate valence top, and can make the holes' density-of-states mass lighter."], "structure": {"cell": {"a": 4.232, "c": 34.686}, "sites": [["Rb", "3a", 0, 0, 0], ["Mg", "6c", 0, 0, 0.4208], ["Zn", "6c", 0, 0, 0.1954], ["P", "3b", 0, 0, 0.5], ["P", "6c", 0, 0, 0.2624]], "relaxed_in": "r²SCAN", "starting_structure": "a calculated one, made by putting other elements into a structure from the Materials Project or the Crystallography Open Database and relaxing it with the learned potential PET-OMat"}, "values": {"electron_mass_mₑ": 0.13, "electron_masses_by_direction_mₑ": {"in the ab plane": 0.096, "along c": 0.54}, "electron_density_of_states_mass_mₑ": 0.15, "effective_density_of_conduction_states_at_300_K_per_cm3": 1.5e+18, "conduction_bottom_at": "Γ", "distance_to_the_next_conduction_band_eV": 2.03, "hole_mass_mₑ": 0.97, "hole_masses_by_direction_mₑ": {"in the ab plane": 0.71, "along c": 3.3}, "hole_density_of_states_mass_mₑ": 2.0, "effective_density_of_valence_states_at_300_K_per_cm3": 7e+19, "valence_top_at": "Γ", "distance_to_the_next_valence_band_eV": 0.0}, "ground_state": {"method": "r²SCAN", "program": "dft", "energy_above_hull_meV_per_atom": 55, "magnetic_order": "none"}, "notes_on_the_results": {"notes": ["Two bands meet at the valence top, to within 5 meV.", "The remaining notes are on the crystal's structure and ground state.", "At its size, the gap in r²SCAN is typically 20 to 40% too narrow, by our tests, and can be under half the real one."]}, "run_times": {"this_property": ["r²SCAN single point with band energies, 2 runs (8 atoms, 128 k-points): 10 s (bands at 48 k-points) and 15 s (bands at 134 k-points) on 4 vCPUs (Intel Xeon).", "r²SCAN single point with band energies, 4 runs (8 atoms, 128 k-points): from 6 s (bands at 188 k-points) to 11 s (bands at 250 k-points) on 16 vCPUs, summing to 31 s.", "BoltzTraP2, band interpolation and Boltzmann transport (8 atoms, 6 bands, 588 irreducible k-points): 28 s on 4 vCPUs (AMD EPYC).", "Together these used 12 vCPU-minutes."]}}